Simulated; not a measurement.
{"material": "amorphous Si₄₇Te₅₃", "family": "selector and phase-change alloys", "design": {"base": "Te", "second": "Si", "second_percent": 47, "third": null, "third_percent": 0, "fourth": null, "fourth_percent": 0}, "nominal_atomic_percent": {"Si": 47.0, "Te": 53.0}, "method": "One cell of this glass, which learned potentials quenched from the melt and DFT then relaxed. One cell's values scatter about the glass's. The melts were cooled under a load, which was chosen to bring six trial glasses near their measured densities. So fast a quench leaves more disorder than a real glass has, and the composition may really crystallise or unmix. VASP then calculated the cells in r²SCAN+rVV10 at one k-point, without spin. A cell counts as relaxed if no force is over 0.15 eV/Å. A learned potential proposes how the ions follow a strain or a field, and directions in which it slides are pinned. That can leave one cell's modulus a fifth too high. The moduli are Voigt's averages, an upper bound. Neighbours are counted within 0.4 Å of the sum of their covalent radii but not across four-membered rings, and their means are over the atoms. The mean bond length averages each kind of bond's median. The formation energy is from the elements' crystals and molecules, whose runs had their own cutoff and k-meshes, with no correction. The electrons' responses are plain r²SCAN's. The spectrum is of independent electrons on a finer mesh, with the empty bands raised by HSE06's shift. Tauc's line is fitted where α is 100,000 to 400,000 per cm. The index is at 1550 nm, from that spectrum alone. The index leaves out the defects' absorption, below the Tauc gap or under 0.25 eV in r²SCAN. A nearly gapless cell's index can be a fifth from the others'.", "check_against_measurements": {"summary": "Against measurements on chalcogenide films and glasses, this method's mean error, and its root-mean-square error in a change, were: density 3% low and 4% (32 cases, and 1 with no value); Young's modulus 14% low and 20% (32 cases); index 7% high and 11% (18 cases); dielectric constant κ 4% high and 24% (8 cases, and 2 with no value); Tauc gap 22% low and 29% (27 cases). Over amorphous materials of all sorts, they were 1% high and 2% for 50 bond lengths, and 1% high and 13% for 53 coordination numbers. Between like materials the Tauc gap did no better than predicting no change. There were too few cases to judge dielectric constant κ. No formation energy or thermal conductivity was compared.", "properties": {"density": {"bar": "met", "least_change_taken_as_resolved": "10%"}, "Young's modulus": {"bar": "missed, with an error in a change of 20%, against a bar of 13% and 44% for predicting no change", "least_change_taken_as_resolved": "22%"}, "refractive index": {"bar": "missed, with an error in a change of 11%, against a bar of 3.5% and 22% for predicting no change", "least_change_taken_as_resolved": "13%"}, "mean bond length": {"bar": "missed, with an error in a change of 2.7% among films, against a bar of 2% and 22% for predicting no change", "least_change_taken_as_resolved": "4%"}, "mean coordination number": {"bar": "missed, with an error in a change of 13% (15% among films), against a bar of 10% and 69% for predicting no change", "least_change_taken_as_resolved": "17%"}}, "failed": {"Tauc gap, between like materials": "an error in a change of 29%, against a bar of 9% and 24% for predicting no change"}}, "atoms_in_the_cell": {"Si": 47, "Te": 53}, "density_g_per_cm3": 4.134, "youngs_modulus_gpa": 27.693, "mean_coordination": 2.94, "mean_bond_length_angstrom": 2.49, "formation_energy_ev_per_atom": 0.037, "bulk_modulus_gpa": 19.83, "shear_modulus_gpa": 10.926, "failures": [], "structure_from_the_learned_potential": {"cubic_cell_side_angstrom": 14.816, "positions_angstrom": {"Si": [[1.5, 10.516, 13.987], [0.27, 12.575, 2.674], [0.163, 11.877, 8.345], [12.738, 7.461, 4.798], [4.899, 13.453, 2.678], [9.484, 7.662, 6.821], [14.126, 5.615, 7.754], [3.17, 0.103, 1.996], [8.559, 13.573, 5.697], [14.109, 1.138, 14.793], [10.901, 14.638, 8.59], [5.983, 13.039, 14.252], [14.384, 7.156, 13.734], [6.096, 4.968, 2.96], [1.736, 5.478, 11.092], [7.456, 6.951, 0.072], [2.34, 14.194, 14.712], [5.075, 5.039, 7.24], [3.965, 13.383, 13.228], [3.365, 11.219, 12.514], [11.056, 8.459, 14.317], [6.976, 14.456, 2.466], [12.866, 2.595, 7.23], [7.58, 5.462, 4.691], [2.614, 11.577, 10.257], [11.537, 12.695, 7.418], [5.721, 13.739, 9.656], [7.138, 4.38, 12.529], [7.715, 12.823, 10.468], [9.477, 11.755, 6.919], [6.383, 14.442, 5.831], [3.588, 2.418, 1.717], [11.022, 6.164, 5.788], [14.685, 1.479, 2.276], [7.09, 4.76, 0.855], [1.211, 14.643, 3.271], [14.333, 8.079, 1.061], [12.83, 13.463, 5.547], [0.654, 12.519, 0.261], [11.94, 4.782, 7.464], [4.497, 4.723, 9.532], [9.718, 9.74, 5.704], [7.226, 11.904, 12.632], [12.387, 1.007, 5.553], [0.2, 12.763, 6.122], [4.802, 3.138, 3.581], [7.378, 7.513, 5.775]], "Te": [[7.552, 9.591, 4.38], [10.409, 9.795, 12.291], [9.555, 14.55, 10.716], [14.262, 6.055, 10.225], [6.899, 1.591, 4.143], [14.673, 7.685, 6.421], [12.667, 11.001, 8.835], [9.397, 11.815, 13.857], [8.306, 10.832, 8.97], [7.403, 4.141, 6.832], [12.016, 6.38, 13.282], [8.984, 13.13, 3.263], [6.671, 3.63, 10.211], [0.984, 13.505, 10.099], [12.603, 13.108, 2.998], [3.763, 6.924, 10.538], [0.194, 9.153, 12.272], [5.271, 3.814, 14.185], [11.875, 9.816, 4.411], [1.386, 3.514, 2.397], [1.28, 5.305, 13.583], [6.023, 0.835, 7.989], [1.848, 9.088, 1.28], [5.196, 7.556, 7.022], [12.457, 2.238, 3.337], [1.042, 10.981, 4.494], [7.33, 0.28, 0.094], [9.862, 0.957, 6.455], [4.542, 0.281, 11.432], [12.698, 9.947, 0.747], [9.328, 3.55, 0.774], [1.43, 0.158, 5.788], [9.891, 4.841, 3.945], [2.548, 3.273, 10.175], [0.323, 3.512, 6.778], [12.513, 2.804, 14.147], [5.139, 7.939, 0.248], [1.462, 1.392, 13.495], [9.96, 7.54, 9.297], [4.435, 6.833, 2.748], [9.15, 2.891, 12.893], [13.511, 6.304, 2.656], [9.294, 8.196, 1.283], [3.497, 3.89, 5.629], [4.518, 11.796, 8.651], [4.693, 12.757, 5.094], [1.529, 9.802, 8.785], [12.659, 1.412, 9.473], [5.622, 9.901, 12.255], [7.933, 6.793, 12.43], [10.51, 4.827, 9.52], [5.326, 11.402, 1.278], [13.331, 13.56, 14.241]]}}, "structure_relaxed_by_dft": {"cubic_cell_side_angstrom": 14.807, "positions_angstrom": {"Si": [[1.52, 10.525, 14.053], [0.255, 12.619, 2.692], [0.156, 11.831, 8.348], [12.758, 7.473, 4.845], [4.866, 13.506, 2.646], [9.472, 7.642, 6.8], [14.131, 5.627, 7.733], [3.138, 0.159, 1.992], [8.571, 13.531, 5.691], [14.085, 1.116, 0.018], [10.931, 14.605, 8.585], [5.988, 13.078, 14.204], [14.375, 7.159, 13.763], [6.099, 4.925, 2.947], [1.745, 5.502, 11.08], [7.388, 6.889, 0.026], [2.319, 14.2, 14.72], [5.181, 5.032, 7.226], [3.949, 13.41, 13.231], [3.369, 11.218, 12.587], [11.013, 8.456, 14.225], [6.954, 14.478, 2.458], [12.865, 2.606, 7.196], [7.612, 5.481, 4.623], [2.59, 11.572, 10.348], [11.546, 12.665, 7.412], [5.706, 13.767, 9.659], [7.073, 4.388, 12.526], [7.701, 12.828, 10.437], [9.483, 11.736, 6.931], [6.399, 14.41, 5.83], [3.572, 2.458, 1.67], [11.02, 6.172, 5.799], [14.667, 1.489, 2.288], [7.021, 4.694, 0.827], [1.209, 14.675, 3.303], [14.291, 8.092, 1.103], [12.855, 13.477, 5.568], [0.637, 12.528, 0.29], [11.942, 4.786, 7.46], [4.54, 4.696, 9.5], [9.744, 9.73, 5.713], [7.189, 11.896, 12.588], [12.383, 1.023, 5.53], [0.224, 12.745, 6.133], [4.821, 3.077, 3.566], [7.375, 7.498, 5.726]], "Te": [[7.591, 9.589, 4.357], [10.449, 9.851, 12.219], [9.57, 14.527, 10.699], [14.273, 6.098, 10.195], [6.966, 1.578, 4.187], [14.755, 7.672, 6.399], [12.663, 10.909, 8.772], [9.364, 11.811, 13.818], [8.248, 10.819, 8.939], [7.523, 4.166, 6.782], [12.011, 6.394, 13.206], [8.901, 13.062, 3.242], [6.667, 3.554, 10.213], [0.909, 13.452, 10.159], [12.561, 13.08, 3.048], [3.811, 6.897, 10.53], [0.248, 9.153, 12.318], [5.196, 3.717, 14.185], [11.929, 9.839, 4.46], [1.334, 3.543, 2.37], [1.294, 5.318, 13.577], [5.999, 0.848, 7.968], [1.826, 9.093, 1.355], [5.262, 7.563, 7.086], [12.407, 2.228, 3.295], [1.045, 10.983, 4.467], [7.378, 0.3, 0.085], [9.866, 0.936, 6.463], [4.506, 0.318, 11.427], [12.633, 9.938, 0.72], [9.211, 3.409, 0.805], [1.463, 0.148, 5.829], [9.943, 5.149, 3.759], [2.53, 3.298, 10.136], [0.348, 3.504, 6.803], [12.492, 2.826, 14.266], [5.054, 7.845, 0.26], [1.419, 1.365, 13.465], [9.942, 7.516, 9.274], [4.351, 6.716, 2.754], [9.156, 2.967, 12.872], [13.55, 6.297, 2.711], [9.252, 8.156, 1.192], [3.588, 3.827, 5.66], [4.468, 11.811, 8.703], [4.69, 12.743, 5.049], [1.536, 9.772, 8.868], [12.69, 1.391, 9.442], [5.606, 9.88, 12.294], [7.897, 6.813, 12.369], [10.537, 4.803, 9.538], [5.328, 11.445, 1.251], [13.305, 13.554, 14.221]]}}, "run_times": ["melt and quench on a learned NEP in LAMMPS, and an anneal on PET-MAD-S 1.6, 6 runs (100 atoms): 819 to 846 s each on 4 vCPUs (AMD EPYC).", "r²SCAN+rVV10 relaxation in VASP, 6 runs (100 atoms): 345 to 950 s each on 16 vCPUs (AMD EPYC, Intel Xeon).", "r²SCAN response to a field in VASP, 4 runs (100 atoms): 1,319 to 2,575 s each on 16 vCPUs (AMD EPYC).", "r²SCAN+rVV10 force constants in VASP, 4 runs (100 atoms): 460 to 742 s each on 16 vCPUs (AMD EPYC).", "r²SCAN+rVV10 elastic constants in VASP, 6 runs (100 atoms): 591 to 1,138 s each on 16 vCPUs (AMD EPYC).", "HSE06 levels in VASP, 4 runs (100 atoms): 125 to 269 s each on 16 vCPUs (AMD EPYC, Intel Xeon).", "r²SCAN optical spectrum in VASP, 4 runs (100 atoms): 526 to 951 s each on 16 vCPUs (AMD EPYC, Intel Xeon)."]}